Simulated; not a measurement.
{"formula": "Ba2Au4InSn3", "space_group": "P-4m2", "property": "Bader charges", "method": {"name": "r²SCAN, with Bader's analysis of the density", "program": "our DFT code", "known_error": "In our tests on over 100 crystals, our DFT code's and VASP's mean charges of an element differed by 0.01 e in the median, and by about 0.3 e at most, in perchlorates, where our DFT code's match a calculation with all the electrons."}, "notes": ["Sites are numbered by element in the order of the structure's list, and are given only where an element's atoms differ by 0.05 e or more.", "A Bader charge is not an oxidation state: in a salt it's usually smaller, and in an alloy it also counts how the atoms share the space.", "Our own script averages the atoms' charges, and gives any maximum of the density on a bond between two like atoms of a non-metal or metalloid to those atoms.", "Electrons between the atoms, as in an electride, count as an atom's unless the density has a maximum there.", "The values leave out spin–orbit coupling."], "values": {"mean_charges_e": {"Ba": 1.32, "Au": -0.98, "In": 0.39, "Sn": 0.3}, "charges_of_unlike_sites_e": {"Au1": -0.84, "Au2": -0.84, "Au3": -1.12, "Sn1": 0.26, "Sn2": 0.32}, "mean_basin_volumes_Å3": {"Ba": 27.1, "Au": 28.1, "In": 22.9, "Sn": 24.3}}, "structure": {"cell": {"a": 4.828, "c": 11.271}, "sites": [["Ba", "2g", 0, 0.5, 0.2419], ["Au", "1a", 0, 0, 0], ["Au", "1b", 0.5, 0.5, 0], ["Au", "2g", 0, 0.5, 0.631], ["In", "1c", 0.5, 0.5, 0.5], ["Sn", "1d", 0, 0, 0.5], ["Sn", "2g", 0, 0.5, 0.8753]], "relaxed_in": "r²SCAN", "starting_structure": "a calculated one from the Alexandria database"}, "ground_state": {"method": "r²SCAN", "program": "our DFT code", "energy_above_hull_meV_per_atom": 0, "magnetic_order": "none"}, "run_times": {"this_property": ["Our DFT code, r²SCAN single point with Bader charges (10 atoms, 300 k-points): 38 s on 4 vCPUs (AMD EPYC)."]}}